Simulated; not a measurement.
{"formula": "Ni2TaAl", "space_group": "Fm-3m", "property": "relaxed structure and ground state", "method": {"name": "optB86b-vdW", "program": "VASP 6.6.1", "in_general": "The crystal is relaxed with density functional theory in VASP, a plane-wave PAW code, using optB86b-vdW, a nonlocal van der Waals functional, with spin. DFT starts from a learned potential's guess (PET-MAD or PET-OMat) where that lies near the starting structure, and from the starting structure too where the guess goes far. A few collinear magnetic orders are tried wherever a moment survives, and the relaxation keeps the starting symmetry unless such an order lowers it. All this is at 0 K, for perfectly ordered crystals, without zero-point energy, spin–orbit coupling or a Hubbard U. VASP gives the energies, forces and stresses, and our own optimiser moves the atoms and the cell, with the stress corrected for the finite cutoff."}, "values": {"volume_Å3_per_atom": 13.16, "density_g_per_cm3": 10.26, "formation_energy_eV_per_atom": -0.467, "band_gap_eV": 0.0, "magnetic_order": "none"}, "structure": {"cell": {"a": 5.949}, "sites": [["Ni", "8c", 0.25, 0.25, 0.25], ["Ta", "4a", 0, 0, 0], ["Al", "4b", 0.5, 0.5, 0.5]], "relaxed_in": "optB86b-vdW", "starting_structure": "a calculated one from the Materials Project", "before_relaxation": {"space_group": "Fm-3m", "cell": {"a": 5.935}, "sites": [["Ni", "8c", 0.25, 0.25, 0.25], ["Ta", "4a", 0, 0, 0], ["Al", "4b", 0.5, 0.5, 0.5]]}}, "notes_on_the_results": {"notes": ["Relaxed Ni₂TaAl: space group Fm-3m, 4 atoms in the primitive cell, 13.16 Å³ per atom, 10.26 g/cm³", "Neighbours: Ni has 4 Al at 2.58 Å, 4 Ta at 2.58 Å and 6 Ni at 2.97 Å. Ta has 8 Ni at 2.58 Å and 6 Al at 2.97 Å. Al has 8 Ni at 2.58 Å and 6 Ta at 2.97 Å.", "Formation energy: −0.467 eV per atom, from ferromagnetic fcc Ni (space group Fm-3m), bcc Ta (space group Im-3m) and fcc Al (space group Fm-3m).", "Magnetism: no moments. No lower state came from starting with parallel spins.", "Band gap (optB86b-vdW): none, so it is a metal. The density of states at the Fermi level, averaged over about 0.1 eV, is 0.54 per eV per atom."]}, "run_times": {"this_calculation": ["VASP, optB86b-vdW single point, 4 runs (4 atoms, light settings): from 21 s (432 k-points) to 40 s (432 k-points, spin-polarised) on 16 vCPUs, summing to 2.1 min.", "The learned potential PET-OMat, finite-difference Hessian to precondition DFT's relaxation, 2 runs (4 atoms): 8 to 9 s each on 4 vCPUs (Intel Xeon).", "VASP, optB86b-vdW relaxation, 2 runs (4 atoms): 70 s (7×7×7 k-mesh, 3 steps) and 2.9 min (13×13×13 k-mesh, 5 steps) on 16 vCPUs.", "VASP, optB86b-vdW single point with band energies (4 atoms, 1,024 k-points, bands at 83 k-points): 59 s on 16 vCPUs (AMD EPYC).", "Together these used 1.9 vCPU-hours."]}}